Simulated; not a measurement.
{"formula": "Ti2FeNiIr2Ga2", "space_group": "P-4m2", "property": "electric field gradients and quadrupole couplings", "method": {"name": "r²SCAN", "program": "our DFT code", "known_error": "These runs use our DFT code's usual PAW data, as the ground state did."}, "notes": ["The gradients are for atoms at rest. Vzz is the tensor's principal value of largest size. A coupling is the size of eQVzz/h, for the isotope's tabulated quadrupole moment Q (Stone, IAEA, INDC(NDS)-0833, 2021). A site's number counts its element's sites in the structure's order.", "Spin–orbit coupling is left out, which can move the gradients at and beside Ir. In our tests it moved some heavy elements' by next to nothing, and Bi's in Bi₂Se₃ by over half.", "The gradients are those of the magnetic state, whose order, uneven filling of the orbitals or slight distortion can give a site a gradient or an asymmetry that the structure's symmetry forbids. Where it makes a site's atoms differ, the largest is given. An NQR line leaves out the hyperfine field of that order, which would split it.", "The remaining notes are on the crystal's structure and ground state.", "r²SCAN puts the magnetic metals Cr, Fe and Co too low in energy beside many of their compounds, so one that has been made can seem unstable, most of all where that element is among its competing phases.", "r²SCAN can give a metal moments that are too large, or that the real one lacks, and can choose the wrong order."], "caution": "Some of these results are doubtful; see the notes after them.", "values": {"sites": {"Ti": {"Vzz_1e21_V_per_m2": -0.65, "asymmetry": 1.0, "isotope": "49Ti", "quadrupole_coupling_size_MHz": 3.9, "highest_NQR_line_MHz": 0.748}, "Fe": {"Vzz_1e21_V_per_m2": -0.07, "asymmetry": 0.0}, "Ni": {"Vzz_1e21_V_per_m2": 0.46, "asymmetry": 0.0, "isotope": "61Ni", "quadrupole_coupling_size_MHz": 1.79, "highest_NQR_line_MHz": 0.896}, "Ir1": {"Vzz_1e21_V_per_m2": 8.02, "asymmetry": 0.0, "Vzz_axis": "along c", "isotope": "191Ir", "quadrupole_coupling_size_MHz": 158, "highest_NQR_line_MHz": 79.1}, "Ir2": {"Vzz_1e21_V_per_m2": -7.91, "asymmetry": 0.0, "Vzz_axis": "along c", "isotope": "191Ir", "quadrupole_coupling_size_MHz": 156, "highest_NQR_line_MHz": 78.0}, "Ga": {"Vzz_1e21_V_per_m2": 0.99, "asymmetry": 0.68, "isotope": "69Ga", "quadrupole_coupling_size_MHz": 4.09, "highest_NQR_line_MHz": 2.2}}}, "structure": {"cell": {"a": 4.278, "c": 5.915}, "sites": [["Ti", "2g", 0, 0.5, 0.2466], ["Fe", "1a", 0, 0, 0], ["Ni", "1c", 0.5, 0.5, 0.5], ["Ir", "1b", 0.5, 0.5, 0], ["Ir", "1d", 0, 0, 0.5], ["Ga", "2g", 0, 0.5, 0.7501]], "relaxed_in": "r²SCAN", "starting_structure": "a calculated one from the Open Quantum Materials Database"}, "ground_state": {"method": "r²SCAN", "program": "our DFT code", "energy_above_hull_meV_per_atom": 31, "magnetic_order": "antiferromagnetic"}, "notes_on_the_results": {"notes": ["By Löwdin's projections in our DFT code, Ir1's d orbitals hold 8.05 electrons, and dxy + dx²−y² − (dxz + dyz)/2 − dz² is −0.02, with z along the axis of Vzz; Ir2's d orbitals hold 8.09 electrons, and dxy + dx²−y² − (dxz + dyz)/2 − dz² is +0.04, with z along the axis of Vzz. These counts move charge from anions to cations, so they compare only between sites with like neighbours, and to about 0.03 electron. A positive imbalance makes Vzz more positive, but uneven p orbitals, which aren't counted, often outweigh it.", "The gradient at Ir1 and Ir2 is less sure than the known error says.", "The gradient at Ni is less sure than the known error says. In our repeats of gradients over 0.3 × 10²¹ V/m² that passed our other checks, our DFT code's and VASP's sizes differed by over a quarter at 17 of 48 sites of Ni, against 4% of the sites of most other elements.", "At Ti, Fe, Ni and Ga, a coarser mesh of k-points may change the gradient by up to a quarter, or by 0.04 × 10²¹ V/m² where it is small.", "Where the asymmetry is near 1, Vzz's sign and axis say little."]}, "run_times": {"this_property": ["Our DFT code, r²SCAN single point with electric field gradients (16 atoms, 864 k-points, spin-polarised): 2.1 min on 16 vCPUs (Intel Xeon).", "Our DFT code, r²SCAN single point with electric field gradients on a coarser k-mesh as a check (16 atoms, 432 k-points, spin-polarised): 6.8 min on 4 vCPUs (Intel Xeon).", "Our DFT code, r²SCAN single point (16 atoms, 432 k-points, spin-polarised): 91 s on 16 vCPUs (AMD EPYC).", "Together these used 85 vCPU-minutes."]}}